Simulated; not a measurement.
{"formula": "Sn3N4", "space_group": "Fd-3m", "property": "orbital make-up of the electronic states", "method": {"name": "r²SCAN, with Löwdin's projections of the states", "program": "our DFT code", "known_error": "In our tests on 61 crystals, our DFT code and VASP agreed within 0.05 eV on a centre and 1 point on a share nine times in ten, but another choice of orbitals often changes a share by 10 to 60% of itself, and typically moves a centre by 0.1 eV, or by 0.3 for an early metal's d and 0.7 for a metal's p."}, "notes": ["Our DFT code projects the states on free atoms' orbitals, made orthogonal by Löwdin's method, and our own script averages over energy, so counts and shares are approximate.", "A shell's centre is the mean energy of the middle 80% of its filled states, over all its element's atoms, and its marks are the means around their 10% and 90% points. Its count includes its share of the bonds, so a formally empty shell has one too.", "What a shell has below the lowest energy that is counted, as in the 2s bands of N, O and F, is left out, so its count can be short.", "Energies are from the valence-band top, and states are counted down to −12 eV, or −17 for Sn 5s. A shell may have gaps between its marks, so its centre is a mean and needn't be a level. Weight in a distant band can pull a mark far out, and the centre too.", "The shares of the highest filled and the lowest empty state are means over any states that are degenerate with them. Those within 0.3 eV can differ, since a flatter band nearby can outweigh that state.", "These states are calculated without spin–orbit coupling, which would split Sn 5p."], "caution": "Some of these results are doubtful; see the notes after them.", "structure": {"origin_choice": 2, "cell": {"a": 9.037}, "sites": [["Sn", "8a", 0.125, 0.125, 0.125], ["Sn", "16d", 0.5, 0.5, 0.5], ["N", "32e", 0.259, 0.259, 0.259]], "relaxed_in": "r²SCAN", "starting_structure": "a calculated one from the Materials Project"}, "values": {"filled_shells": {"Sn 5s": {"electrons_per_atom": 0.9, "centre_eV": -7.91, "lower_mark_eV": -15.5, "upper_mark_eV": -4.0}, "Sn 5p": {"electrons_per_atom": 1.1, "centre_eV": -3.38, "lower_mark_eV": -5.7, "upper_mark_eV": -1.3}, "N 2p": {"electrons_per_atom": 4.3, "centre_eV": -2.57, "lower_mark_eV": -6.2, "upper_mark_eV": -0.3}}, "shares_within_0.3_eV_of_the_valence_band_top_percent": {"N 2p": 96, "Sn 5p": 1, "the rest": 3}, "shares_within_0.3_eV_of_the_conduction_band_bottom_percent": {"Sn 5s": 50, "N 2p": 11, "Sn 5p": 2, "the rest": 37}, "shares_of_the_highest_filled_state_percent": {"N 2p": 97, "the rest": 3}, "shares_of_the_lowest_empty_state_percent": {"Sn 5s": 56, "N 2p": 2, "the rest": 42}}, "ground_state": {"method": "r²SCAN", "program": "our DFT code", "energy_above_hull_meV_per_atom": 89, "magnetic_order": "none"}, "notes_on_the_results": {"notes": ["At the conduction-band bottom the band is so light that few k-points lie near it, so the shares within 0.3 eV of it may be off by 10 points.", "The rest of the states lies in shells that aren't named, such as most elements' outer s, or in no orbital, as between the atoms. At the lowest empty state it is so large that the named shells are a poor description.", "The remaining notes are on the crystal's structure and ground state.", "At its size, the gap in r²SCAN is typically 20 to 40% too narrow, by our tests, and can be under half the real one."]}, "run_times": {"this_property": ["Our DFT code, r²SCAN single point with density of states (14 atoms, 6×6×6 k-mesh, 11×11×11 k-mesh for the density of states): 7 s on 16 vCPUs (AMD EPYC)."]}}